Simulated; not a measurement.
{"step": "TiBr4* + SiI3* → TiBr3* + SiBrI3*", "face": "C54-TiSi₂(111)", "about": "Part of a network of reactions for the thermal atomic layer deposition of TiSi2 on itself. The slab was cut from the crystal at rev-vdW-DF2's lattice (a = 4.805, b = 8.267, c = 8.541 Å), and is 6.9 Å thick, with its lowest 42% of atoms held and Si outermost. In rev-vdW-DF2 it had the lowest surface energy of 26 endings of 9 low-index faces that aren't polar, each in its smallest cell, at chemical potentials midway between those of the film's equilibria with its two neighbouring solids. In rev-vdW-DF2's tests of this slab with Cl, CO and an adatom, a finer k-mesh than the energies' moved an energy of adsorption by up to 0.01 eV (1.1%), a wider cell (where the site was the same) by 0.006 eV (0.5%), and more held layers by 0.04 eV (3.5%), where the percentages are of those energies' mean size. The film is taken to be this form of the crystal, though it may grow in another, or be amorphous.", "method": "Plane-wave PAW DFT in our DFT code. rev-vdW-DF2 made the structures and vibrations, from starts that learned potentials proposed, and r²SCAN+rVV10, optB88-vdW and RPBE are single points on those structures. optB88-vdW is close kin to rev-vdW-DF2, so their agreement shows little, and RPBE has no dispersion, so it binds large fragments too weakly. A star marks what is adsorbed. Each fragment is alone in its cell on a clean face, where a film that grows is crowded and rough. Energies are electronic, with no zero-point energy unless they say so. The slab is Ti24Si48, with its lowest 30 atoms held, in a cell of 1.36 nm² by 25 Å, with a dipole correction. Its k-mesh is 2×2 shifted for structures and 3×3 for energies, which are extrapolated from a Gaussian smearing of 0.2 eV. Each energy had a search for lower electronic states. rev-vdW-DF2's also tested for a magnet, and the other methods have spin only where it found one. Wavenumbers are with the slab held still, so by the reduced mass the stretch of a bond to one of its atoms is too low, by up to about half where that atom is much the lighter. Reactants and products are each at their lowest found, and apart, from runs that aren't among those timed here. For a metal complex that any cycle doses, a whole silane, H2, O2, O3 and N2O, that is only among the forms in which it lands from the gas. Atoms count as bonded within 1.22 times the sum of their covalent radii plus 0.1 Å, and hollows of different stacking aren't told apart.", "search": "The learned potential PET-MAD began 18 scans and 40 guesses with the bonds half made, and refined the lowest, which it also tried at 24 other places. Another learned potential climbed from 32 copies of the lowest tops. DFT tried 4 of the lowest paths, and a lower one may exist. Moves between sites and conformers are taken to be faster than the step. One calculator jumped between all these structures, which is the likely cause of any warning on its trajectory's energy.", "known_errors": ["Against 15 barriers of small molecules on Ru, Rh, Ir and NiAl, derived from measurements (three are those of functionals that match molecular beams, one of them RPBE), the mean absolute error was 0.41 eV (46% of the mean size) in rev-vdW-DF2, 0.50 (55%) in r²SCAN+rVV10, 0.35 (39%) in optB88-vdW and 0.16 (18%) in RPBE. On average rev-vdW-DF2 put the 7 from the gas 0.56 eV (77%) too low, the 5 splittings on the surface 0.29 eV (31%) too low and the 3 recombinations 0.28 eV (22%) too high. In rev-vdW-DF2, 29 differences between them of over 0.2 eV (0.87 on average) were 58% off, and 86% had the right sign. So rev-vdW-DF2 missed our pass mark (0.2 eV and 25%, with differences under 50% off and 85% right in sign). RPBE met it. Trends between faces are barely tested. No measured case had a halogen, a precursor or a large ligand, or was on Mo or a silicide.", "In all 26 whole reactions that were checked against tabulated enthalpies (of metal halides, carbonyls and RuO₄), all four methods put the way from the gaseous precursor to the film too far uphill, by a mean 1.6 to 1.9 eV a molecule (47% to 57% of the mean size). Their spread doesn't show this error, and how it's shared among the steps is unknown.", "A random 162 steps were searched again on PET-MAD alone, about three times as hard and from another seed. In rev-vdW-DF2 its top was over 0.1 eV lower (about 14% of a typical barrier) in 24, and that much higher in 11. Only 10 of the lower ones were converged saddles that lead to the products, and those were at most 0.5 eV lower.", "As a test of the program alone, VASP made r²SCAN+rVV10 single points on the same structures for 1099 steps of smaller fragments without spin. Its barriers differed from our DFT code's by a mean 0.004 eV (0.6% of their mean size), and by at most 0.03."], "outcome": "The top is a saddle that was converged on DFT's forces, with a negative curvature along its mode. DFT relaxations from its two sides gave the structures before and after it. Those could stop at 0.05 eV/Å, so either may be a shelf and no true minimum.", "top_above_the_reactants_eV": {"rev-vdW-DF2": 0.71, "r²SCAN+rVV10": 0.75, "optB88-vdW": 0.67, "RPBE": 0.89, "range": "0.22 eV, 29% of their mean size (0.08 eV without RPBE)"}, "reaction_energy_eV": {"rev-vdW-DF2": 0.88, "r²SCAN+rVV10": 0.87, "optB88-vdW": 0.9, "RPBE": 0.61, "range": "0.29 eV, 36% of their mean size (0.03 eV without RPBE)", "signs": "agree"}, "rates": {"about": "By transition-state theory, at kT/h over the highest in free energy of the top and the two sides, with no tunnelling, diffusion or count of equivalent paths. Where two fragments meet, a constant is per site, and is to be multiplied by both coverages. The adsorbate's atoms vibrate harmonically on a rigid slab, with imaginary modes and those under 50 cm⁻¹ raised to that, which understates the entropy of what is loosely bound.", "forward": {"rev-vdW-DF2_zero_point_change_to_the_top_eV": -0.01, "rev-vdW-DF2_prefactor_over_the_top_at_300_°C_per_s": "3.9e+12", "log10_rate_constant_per_s": {"r²SCAN+rVV10": [4.0, 5.7, 6.9], "optB88-vdW": [3.7, 5.4, 6.7], "RPBE": [3.3, 4.9, 6.1], "range_without_RPBE": [0.3, 0.3, 0.2]}}, "backward": {"rev-vdW-DF2_zero_point_change_to_the_top_eV": -0.02, "rev-vdW-DF2_prefactor_over_the_top_at_300_°C_per_s": "1.8e+12", "log10_rate_constant_per_s": {"rev-vdW-DF2": [13.0, 13.1, 13.1], "r²SCAN+rVV10": [13.0, 13.1, 13.1], "optB88-vdW": [13.0, 13.1, 13.1], "RPBE": [9.4, 9.9, 10.3], "range": [3.6, 3.2, 2.8], "range_without_RPBE": [0.0, 0.0, 0.0]}}}, "in_rev-vdW-DF2": {"apart": {"TiBr4*": "Ti to 2 Si and 1 Ti; Br to 1 Ti (×2)", "SiI3*": "I to 1 Si; Si to 1 Si and 1 Ti", "TiBr3*": "Ti to 4 Si and 2 Ti; Br to 1 Ti (×2)", "SiBrI3*": "I to 1 Ti"}, "along_the_path": {"before": {"eV_against_the_top_on_the_structures_mesh": -0.06, "parting_Ti1–Br5_Å": 2.67, "forming_Br5–Si7_Å": 3.18, "bonded": "Ti to 2 Si and 1 Ti; Br to 1 Ti; Br to 1 Si and 1 Ti; Si to 1 Si; I to 1 Ti"}, "top": {"eV_against_the_top_on_the_structures_mesh": 0.0, "parting_Ti1–Br5_Å": 2.85, "forming_Br5–Si7_Å": 2.58, "bonded": "Ti to 2 Si and 1 Ti; Br to 1 Ti (×2); Si to 1 Si; I to 1 Si and 1 Ti"}, "after": {"eV_against_the_top_on_the_structures_mesh": -0.26, "parting_Ti1–Br5_Å": 4.27, "forming_Br5–Si7_Å": 2.25, "bonded": "Ti to 2 Si and 1 Ti; Br to 1 Ti; I to 1 Ti; Si to 1 Si; I to 1 Si and 1 Ti"}}, "at_the_top": {"bonds_to_the_slab_Å": {"Ti1–Si(s)": [2.5, 2.99], "Ti1–Ti(s)": [3.22], "Br4–Ti(s)": [2.76], "Br5–Ti(s)": [2.82], "Si7–Si(s)": [2.51], "I9–Ti(s)": [2.95], "I9–Si(s)": [3.0]}, "own_bonds_Å": {"Ti1–Br2": 2.43, "Ti1–Br3": 2.42, "Ti1–Br4": 2.56, "Ti1–Br5": 2.85, "Br5–Si7": 2.58, "I6–Si7": 2.57, "Si7–I8": 2.5}, "bader_charge_e": -0.82, "bader_charges_e": {"Ti1": 1.52, "Br2": -0.53, "Br3": -0.5, "Br4": -0.54, "Br5": -0.54, "I6": -0.37, "Si7": 0.87, "I8": -0.35, "I9": -0.38}, "work_function_eV": {"clean": 4.68, "with_it": 5.09}, "d_band_centre_of_the_bonded_atoms_when_clean_eV": 1.13, "largest_move_of_a_slab_atom_Å": 0.2, "wavenumbers_cm-1": "17i 18 26 29 32 36 40 48 49 50 55 60 81 85 90 93 94 103 112 118 148 173 207 267 272 307 353", "structure_Å": "Ti1 0.00 0.00 1.59; Br2 -1.74 -1.41 2.54; Br3 1.41 1.53 2.83; Br4 1.69 -1.90 1.86; Br5 -2.02 1.96 2.00; I6 -3.27 5.59 2.58; Si7 -1.05 4.30 2.52; I8 -0.56 4.04 4.96; I9 1.57 5.98 2.00; Ti(s) 1.26 -1.66 -0.86; Si(s) 0.13 0.64 -0.82; Si(s) 2.44 0.64 0.00; Ti(s) -1.87 2.12 -0.82; Si(s) -0.60 4.33 0.05; Ti(s) 1.05 5.96 -0.90; Si(s) 2.23 8.16 0.04"}}, "notes": ["SiBrI3* is taken as it lands from the gas, with no full bond from its Si to the slab. A form with one may be much lower, and may be the one in which it lands on another face.", "Past the top further bonds part, to give TiBr3* + SiBrI2* + I*, so the path doesn't end at the equation's products, and any backward rate follows only from detailed balance.", "In rev-vdW-DF2, r²SCAN+rVV10, optB88-vdW the top lies below the reactants or the products, so the barrier is only the rise to the higher of those."], "run_times": ["a search for a fragment's poses with the learned potential PET-MAD (77 atoms): 675 s on 16 vCPUs (AMD EPYC).", "a search for a step's saddles with the learned potential PET-MAD (81 atoms): 1,681 s on 16 vCPUs (AMD EPYC).", "rev-vdW-DF2 search for a saddle and its ends in our DFT code, with the learned potential PET-MAD choosing the steps, 2 runs (81 atoms): 362 to 1,082 s each on 16 vCPUs (AMD EPYC, Intel Xeon).", "rev-vdW-DF2 relaxation of a slab in our DFT code (72 atoms): 25 s on 16 vCPUs (AMD EPYC).", "rev-vdW-DF2 single point on a slab in our DFT code, with a search for lower electronic states, 3 runs (72 to 81 atoms): 14 to 560 s each on 16 vCPUs (AMD EPYC, Intel Xeon).", "r²SCAN+rVV10 single point on a slab in our DFT code, with a search for lower electronic states, 2 runs (72 to 81 atoms): 85 to 180 s each on 16 vCPUs (AMD EPYC, Intel Xeon).", "optB88-vdW single point on a slab in our DFT code, with a search for lower electronic states, 2 runs (72 to 81 atoms): 27 to 36 s each on 16 vCPUs (AMD EPYC).", "RPBE single point on a slab in our DFT code, with a search for lower electronic states, 2 runs (72 to 81 atoms): 19 to 106 s each on 16 vCPUs (AMD EPYC, Intel Xeon).", "searches for saddles and their ends with a learned potential, and not DFT (81 atoms): 9 s on one shared H100.", "rev-vdW-DF2 force constants of an adsorbate by finite differences in our DFT code, 2 runs (81 atoms): 292 to 365 s each on 16 vCPUs (AMD EPYC)."]}